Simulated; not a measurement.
{"formula": "Fe4Al3B2", "space_group": "P4/mmm", "property": "vacancy", "of": {"defect": "B vacancy", "charge": 0}, "method": {"name": "r²SCAN supercell, relaxed in a fixed cell", "program": "dft", "known_error": "In 25 pure metals the vacancy's energy was 0.3 eV from the measured one on average and up to 1.1 eV off; no alloy or metallic compound was checked, and of magnetic compounds only two oxides, whose O vacancies were 0.3 and 0.9 eV too high."}, "notes": ["It is in an antiferromagnetic supercell of 72 atoms that repeats every 9.8 Å.", "In the compound the chemical potential of B is at most its element's, and wherever it is lower, the vacancy costs less by as much.", "The remaining notes are on the crystal's structure and ground state.", "r²SCAN puts the magnetic metals Cr, Fe and Co too low in energy beside many of their compounds, so one that has been made can seem unstable, most of all where that element is among its competing phases.", "r²SCAN can give a metal moments that are too large, or that the real one lacks, and can choose the wrong order."], "values": {"formation_energy_with_its_atom_put_in_its_element_eV": 1.89, "the_same_with_no_atom_moved_eV": 2.17, "element_as": "α-rhombohedral B (space group R-3m)", "change_of_net_moment_muB": 0.0}, "structure": {"cell": {"a": 8.059, "c": 2.789}, "sites": [["Fe", "4j", 0.3222, 0.3222, 0], ["Fe", "4l", 0.2608, 0, 0], ["Al", "1b", 0, 0, 0.5], ["Al", "1d", 0.5, 0.5, 0.5], ["Al", "4o", 0.1588, 0.5, 0.5], ["B", "4k", 0.1976, 0.1976, 0.5]], "relaxed_in": "r²SCAN", "starting_structure": "a guess, made by putting other elements into another crystal's structure, and relaxing or resizing it with learned potentials"}, "ground_state": {"method": "r²SCAN", "program": "dft", "energy_above_hull_meV_per_atom": 43, "magnetic_order": "antiferromagnetic"}, "notes_on_the_results": {"notes": ["Relaxing moves the nearest atoms: 6 Fe by between 0.08 Å inwards and 0.06 Å outwards; 1 Al by 0.12 Å inwards.", "A learned potential (PET-OMat) gave DFT its first guess, and found no other low minimum by pushing the atoms around this vacancy."]}, "run_times": {"this_property": ["The learned potential PET-OMat, relaxations of a supercell with a vacancy (71 atoms, 1 defect position): 40 s on 16 vCPUs (AMD EPYC).", "r²SCAN relaxation in a fixed cell, 2 runs (3×3×3 k-mesh, spin-polarised): 1.8 min (72 atoms, 4 steps) and 2.2 min (71 atoms, 5 steps) on 16 vCPUs (AMD EPYC).", "r²SCAN single point, 4 runs (spin-polarised): from 13 s (36 atoms, 54 k-points) to 6.0 min (71 atoms, 192 k-points) on 16 vCPUs (AMD EPYC), summing to 8.1 min.", "Together these used 3.4 vCPU-hours.", "Its runs, timed or not, include those on the perfect crystal, but not any shared ones behind its element's energy."]}}